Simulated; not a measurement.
{"formula": "Zn8Se7S", "space_group": "F-43m", "property": "a calculation that gave no result", "of": {"calculation": "a search for hops in a learned potential", "settings": {"ion": "S", "by": "interstitial"}}, "method": {"name": "a search for hops in a learned potential, for the crystal as relaxed in r²SCAN", "program": "UPET 0.3.1, and the DFT code"}, "notes": ["The remaining notes are on the crystal's structure and ground state.", "The gap in r²SCAN is typically 20 to 30% too narrow, by our tests."], "caution": "Some of these results are doubtful; see the notes after them.", "structure": {"cell": {"a": 11.264}, "sites": [["Zn", "16e", 0.1252, 0.1252, 0.1252], ["Zn", "16e", 0.6216, 0.6216, 0.6216], ["Se", "4a", 0, 0, 0], ["Se", "24g", 0.5006, 0.25, 0.25], ["S", "4b", 0.5, 0.5, 0.5]], "relaxed_in": "r²SCAN", "starting_structure": "an ordered model of a disordered alloy, made by putting other elements into a structure from the Materials Project or the Crystallography Open Database and relaxing it with the learned potential PET-OMat"}, "ground_state": {"method": "r²SCAN", "program": "dft", "energy_above_hull_meV_per_atom": 5, "magnetic_order": "none"}, "notes_on_the_results": {"notes": ["No barrier is given for interstitial S, since the learned potential PET-MAD lets the extra S bond to another, as a neutral atom would and an ion wouldn't, so it may have missed the ion's own hops. So DFT had no sound path to calculate. The search ran in the learned potential PET-MAD, in a supercell of 64 atoms that repeats every 11.3 Å, with the crystal's lattice held. The interstitial and its saddles were then relaxed again in a cell of 256 atoms (19.5 Å), whose energies are given. The potential has no notion of charge. The interstitial can rest in several forms. Form A is a pair of S atoms 2.05 Å apart that share one S site. Form B, which is 0.36 eV higher, is at (0.04, 0.66, 0.78), with 1 Se at 2.21 Å and 2 Zn at 2.26 to 2.33 Å (1 atom of Se has moved 1.1 Å). Form C, which is 0.37 eV higher, is at (0.16, 0.05, 0.78), with 1 Se at 2.22 Å and 2 Zn at 2.24 to 2.38 Å (1 atom of Se has moved 1.1 Å). Form D, which is 0.53 eV higher, is at (0.03, 0.41, 0.55), with 1 Se at 2.22 Å and 2 Zn at 2.24 to 2.37 Å (1 atom of Se has moved 1.1 Å). Energies are counted from the interstitial's lowest form. The interstitial's lowest hops are one from form A to form A, of 0.84 Å along ⟨110⟩, with its saddle at 0.02 eV; one from form A to form A, in which 2 atoms move together, by 0.86 and 0.83 Å, at 0.03 eV; one from form A to form A, in which the interstitial only turns in place, 2 atoms moving by 0.93 and 0.93 Å, at 0.19 eV; one from form B to form C, of 1.27 Å, at 0.50 eV; one from form B to form B, of 0.95 Å along ⟨110⟩, at 0.50 eV. Of 30 candidate hops, 17 were followed to a saddle. As the potential relaxes them, without DFT, the hops that it followed to a saddle cross the crystal in all three directions at 0.58 eV. That figure doesn't count as a value. Every barrier, place, length and energy here, but the perfect crystal's, comes from structures that the learned potential relaxed and DFT didn't. In the supercell the potential has 0.54 eV for the saddle that limits its own easiest path, and on the same structures, with no atom moved, a second potential, PET-OMat, has 0.53 eV.", "In hindsight, the atoms don't move in step in the hop whose moves are 0.86 and 0.83 Å, though they're said to move together. At the top of its path, at least one of them has under a third of the fastest one's pace, for the length of its move."]}, "run_times": {"this_calculation": ["The learned potential PET-MAD, relaxations and nudged elastic bands for an interstitial's hops (65 atoms, at least 17 paths, minima and saddles relaxed again with 257 atoms): 34 min on 16 vCPUs (AMD EPYC)."]}}